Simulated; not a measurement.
{"material": "amorphous Al₇₆Ta₂₄ oxide", "family": "amorphous high-κ oxides", "design": {"base": "Al", "second": "Ta", "second_percent": 24, "third": null, "third_percent": 0, "fourth": null, "fourth_percent": 0, "nitrogen": 0}, "nominal_atomic_percent": {"Al": 27.74, "O": 63.5, "Ta": 8.76}, "method": "One cell of this glass, which learned potentials quenched from the melt and DFT then relaxed. One cell's values scatter about the glass's. Springs kept the hot anions from pairing. So fast a quench leaves more disorder than a real glass has, and the composition may really crystallise or unmix. VASP then calculated the cells in r²SCAN+rVV10 at one k-point, without spin. A cell counts as relaxed if no force is over 0.15 eV/Å. A learned potential proposes how the ions follow a strain or a field, and directions in which it slides are pinned. That can leave one cell's modulus a fifth too high. The moduli are Voigt's averages, an upper bound. Neighbours are counted within 1.32 times the cation's usual distance to its three nearest anions, and their means are over the cations. The mean bond length averages each kind of bond's median. The formation energy is from the elements' crystals and molecules, whose runs had their own cutoff and k-meshes, with no correction. The electrons' responses are plain r²SCAN's. The spectrum is of independent electrons on a finer mesh, with the empty bands raised by HSE06's shift. Tauc's line is fitted where α is 30,000 to 200,000 per cm, and no gap is given where it ends well below the cells' lowest transitions. The index is at 633 nm, from ε∞ in a finite field, with that spectrum's dispersion.", "check_against_measurements": {"summary": "Against measurements on dense films and bulk glasses of oxides and oxynitrides, this method's mean error, and its root-mean-square error in a change, were: density 1% low and 5% (45 cases); Young's modulus 18% low and 21% (29 cases); index 1% high and 3% (34 cases); dielectric constant κ 3% low and 37% (76 cases); Tauc gap 13% low and 23% (31 cases, and 1 with no value). Over amorphous materials of all sorts, they were 1% high and 2% for 50 bond lengths, and 1% high and 13% for 53 coordination numbers. No formation energy or thermal conductivity was compared.", "properties": {"density": {"bar": "met", "least_change_taken_as_resolved": "12%"}, "Young's modulus": {"bar": "missed, with an error in a change of 21% (23% among films), against a bar of 11% and 64% for predicting no change", "least_change_taken_as_resolved": "26%"}, "refractive index": {"bar": "missed, with an error in a change of 4.1% among films, against a bar of 3.5% and 19% for predicting no change", "least_change_taken_as_resolved": "7%"}, "dielectric constant κ": {"bar": "missed, with an error in a change of 37% (45% among films), against a bar of 15% and 90% for predicting no change", "least_change_taken_as_resolved": "57%"}, "Tauc gap": {"bar": "missed, with an error in a change of 23%, against a bar of 9% and 39% for predicting no change", "least_change_taken_as_resolved": "26%"}, "mean bond length": {"bar": "missed, with an error in a change of 2.7% among films, against a bar of 2% and 22% for predicting no change", "least_change_taken_as_resolved": "4%"}, "mean coordination number": {"bar": "missed, with an error in a change of 13% (15% among films), against a bar of 10% and 69% for predicting no change", "least_change_taken_as_resolved": "17%"}}}, "atoms_in_the_cell": {"Al": 27, "O": 63, "Ta": 9}, "density_g_per_cm3": 4.863, "youngs_modulus_gpa": 138.163, "mean_coordination": 4.944, "mean_bond_length_angstrom": 1.859, "formation_energy_ev_per_atom": -3.165, "bulk_modulus_gpa": 113.496, "shear_modulus_gpa": 53.258, "failures": [], "structure_from_the_learned_potential": {"cubic_cell_side_angstrom": 10.473, "positions_angstrom": {"Al": [[8.044, 6.326, 6.462], [8.83, 1.673, 4.49], [4.688, 7.342, 10.442], [10.345, 3.069, 6.688], [5.598, 1.672, 9.971], [7.172, 8.842, 8.42], [8.668, 7.471, 3.669], [0.979, 3.271, 0.846], [1.753, 4.178, 8.394], [7.218, 5.771, 10.029], [2.911, 2.048, 6.275], [9.47, 4.644, 3.986], [0.761, 8.068, 5.34], [9.834, 0.909, 2.074], [7.947, 9.13, 1.091], [0.67, 0.578, 5.136], [3.685, 4.117, 0.359], [6.018, 2.858, 4.718], [3.317, 9.848, 5.522], [6.396, 1.266, 2.136], [9.385, 5.542, 1.141], [8.825, 3.934, 8.614], [0.655, 9.115, 0.459], [4.093, 9.622, 8.12], [8.387, 2.995, 1.221], [8.436, 9.313, 5.925], [7.406, 1.46, 7.103]], "O": [[0.742, 4.749, 3.753], [3.619, 8.508, 9.609], [8.605, 6.001, 4.789], [4.743, 8.511, 1.406], [1.578, 7.905, 1.405], [4.342, 5.633, 8.268], [9.066, 5.449, 7.626], [5.557, 8.653, 7.699], [5.441, 3.486, 6.211], [3.212, 3.334, 4.712], [6.895, 4.61, 8.652], [8.878, 6.571, 10.213], [0.514, 7.39, 6.874], [0.123, 8.49, 9.432], [0.147, 3.452, 8.452], [9.395, 0.372, 5.621], [7.551, 9.507, 9.961], [1.854, 10.353, 0.15], [1.939, 2.512, 2.094], [3.209, 3.288, 7.601], [3.643, 6.063, 5.665], [1.26, 5.838, 8.914], [8.665, 2.605, 7.465], [1.56, 9.583, 5.317], [2.199, 3.607, 10.097], [6.156, 2.011, 8.256], [2.919, 1.023, 4.678], [6.57, 5.308, 1.171], [9.463, 3.253, 5.069], [1.574, 7.004, 4.263], [4.273, 3.536, 1.939], [3.073, 5.512, 2.965], [6.235, 4.242, 3.7], [4.728, 1.136, 1.186], [9.88, 6.677, 2.532], [6.239, 7.163, 9.638], [3.033, 10.462, 2.425], [8.21, 1.666, 2.735], [8.363, 7.917, 7.274], [7.24, 1.768, 5.331], [10.022, 2.213, 0.917], [9.677, 9.774, 1.371], [4.609, 9.328, 4.409], [7.266, 8.602, 4.659], [8.656, 4.181, 10.38], [1.107, 1.825, 6.315], [4.07, 5.816, 0.627], [6.773, 10.046, 2.185], [4.578, 0.268, 9.482], [0.043, 1.154, 3.612], [7.544, 10.212, 7.242], [0.66, 5.028, 1.133], [6.302, 6.346, 6.366], [3.649, 0.483, 6.938], [7.645, 7.803, 2.236], [5.373, 1.73, 3.531], [9.655, 8.472, 4.747], [1.215, 4.48, 6.408], [6.977, 2.059, 0.63], [5.374, 6.828, 3.408], [8.812, 4.301, 2.381], [4.79, 3.253, 9.825], [3.384, 8.465, 6.783]], "Ta": [[4.671, 6.962, 6.976], [3.634, 9.986, 0.616], [1.425, 6.361, 2.434], [5.232, 5.186, 2.461], [3.422, 1.767, 2.924], [10.313, 6.911, 8.505], [2.298, 4.961, 4.922], [5.218, 3.83, 7.998], [5.885, 8.618, 3.299]]}}, "structure_relaxed_by_dft": {"cubic_cell_side_angstrom": 10.474, "positions_angstrom": {"Al": [[8.048, 6.324, 6.462], [8.838, 1.661, 4.491], [4.686, 7.343, 10.437], [10.339, 3.062, 6.695], [5.591, 1.67, 9.974], [7.173, 8.843, 8.425], [8.674, 7.47, 3.67], [0.978, 3.264, 0.827], [1.746, 4.18, 8.39], [7.22, 5.775, 10.029], [2.916, 2.058, 6.271], [9.468, 4.638, 3.99], [0.773, 8.06, 5.338], [9.837, 0.914, 2.067], [7.95, 9.129, 1.092], [0.696, 0.587, 5.127], [3.686, 4.122, 0.362], [6.028, 2.846, 4.719], [3.32, 9.854, 5.516], [6.394, 1.27, 2.134], [9.385, 5.543, 1.145], [8.82, 3.933, 8.618], [0.651, 9.126, 0.453], [4.089, 9.629, 8.113], [8.384, 3.003, 1.222], [8.449, 9.317, 5.927], [7.402, 1.455, 7.109]], "O": [[0.74, 4.749, 3.747], [3.617, 8.506, 9.596], [8.605, 5.997, 4.789], [4.748, 8.511, 1.398], [1.572, 7.913, 1.394], [4.338, 5.633, 8.288], [9.069, 5.447, 7.631], [5.559, 8.664, 7.698], [5.44, 3.454, 6.212], [3.209, 3.329, 4.706], [6.895, 4.611, 8.657], [8.876, 6.579, 10.221], [0.526, 7.388, 6.875], [0.106, 8.502, 9.43], [0.141, 3.448, 8.459], [9.416, 0.366, 5.62], [7.537, 9.519, 9.966], [1.847, 10.366, 0.155], [1.941, 2.501, 2.071], [3.206, 3.3, 7.597], [3.64, 6.049, 5.69], [1.252, 5.839, 8.922], [8.655, 2.611, 7.46], [1.564, 9.578, 5.314], [2.203, 3.611, 10.09], [6.157, 2.005, 8.264], [2.896, 1.023, 4.675], [6.56, 5.319, 1.165], [9.465, 3.246, 5.069], [1.583, 6.991, 4.263], [4.273, 3.533, 1.942], [3.079, 5.499, 2.973], [6.24, 4.238, 3.708], [4.733, 1.141, 1.178], [9.89, 6.679, 2.536], [6.239, 7.168, 9.628], [3.065, 10.456, 2.43], [8.212, 1.669, 2.734], [8.366, 7.91, 7.284], [7.244, 1.75, 5.332], [10.015, 2.217, 0.91], [9.675, 9.776, 1.373], [4.62, 9.351, 4.412], [7.27, 8.606, 4.664], [8.655, 4.191, 10.382], [1.111, 1.832, 6.315], [4.063, 5.822, 0.632], [6.776, 10.05, 2.179], [4.575, 0.266, 9.477], [0.046, 1.151, 3.607], [7.556, 10.209, 7.245], [0.654, 5.016, 1.132], [6.306, 6.328, 6.398], [3.656, 0.494, 6.932], [7.648, 7.802, 2.243], [5.376, 1.734, 3.528], [9.66, 8.456, 4.759], [1.202, 4.476, 6.416], [6.97, 2.078, 0.634], [5.371, 6.832, 3.42], [8.806, 4.306, 2.385], [4.786, 3.253, 9.824], [3.389, 8.473, 6.772]], "Ta": [[4.674, 6.97, 6.994], [3.634, 9.987, 0.609], [1.434, 6.356, 2.418], [5.233, 5.186, 2.469], [3.422, 1.779, 2.929], [10.307, 6.918, 8.506], [2.286, 4.966, 4.929], [5.215, 3.833, 7.999], [5.887, 8.624, 3.297]]}}, "run_times": ["melt and quench on the learned potential PET-MAD-S 1.6 (with VASP's single points, to correct its pressure), 6 runs (98 to 99 atoms): 3,350 to 7,454 s each on 4 vCPUs (AMD EPYC, Intel Xeon).", "r²SCAN+rVV10 relaxation in VASP, 6 runs (98 to 99 atoms): 187 to 640 s each on 16 vCPUs (AMD EPYC, Intel Xeon).", "r²SCAN response to a field in VASP, 4 runs (98 to 99 atoms): 814 to 1,729 s each on 16 vCPUs (AMD EPYC, Intel Xeon).", "r²SCAN+rVV10 force constants in VASP, 4 runs (98 to 99 atoms): 382 to 727 s each on 16 vCPUs (AMD EPYC, Intel Xeon).", "r²SCAN+rVV10 elastic constants in VASP, 6 runs (98 to 99 atoms): 546 to 1,027 s each on 16 vCPUs (AMD EPYC, Intel Xeon).", "HSE06 levels in VASP, 4 runs (98 to 99 atoms): 101 to 215 s each on 16 vCPUs (Intel Xeon).", "r²SCAN optical spectrum in VASP, 4 runs (98 to 99 atoms): 309 to 785 s each on 16 vCPUs (AMD EPYC, Intel Xeon)."]}